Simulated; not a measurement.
{"formula": "LiY2MoO6", "space_group": "P2_1/c", "property": "refractive index and optical absorption", "method": {"name": "r²SCAN+U by independent particles, moved to HSE06's gap, without excitons, local fields, phonons or spin–orbit coupling", "program": "dft", "known_error": "We have no test on magnets, and in our tests on 54 other crystals with direct gaps over 1.2 eV, it missed the refractive index measured below the gap by 3% on average."}, "notes": ["In a magnet one shift for all transitions is crude, and those within an ion's own shell, which colour many such crystals, are missing.", "The onsets share the error of HSE06's gap. In our one test on a magnet of a 4d or 5d metal HSE06's gap was about 2 eV wider than the measured one, and in 44 magnetic insulators of 3d metals it missed by 0.7 eV on average.", "The remaining notes are on the crystal's structure and ground state.", "The gap in r²SCAN+U may be too narrow, but a U on Mo or W can also open a gap in a crystal that is really a metal.", "r²SCAN+U can choose the wrong magnetic order, or give one to a crystal that really has none.", "A U can give moments to a compound with one d electron that really has none, as it does the metal SrVO₃, and VO₂, whose ions really pair."], "caution": "Some of these results are doubtful; see the notes after them.", "values": {"refractive_index_at_long_wavelengths": 2.21, "electronic_permittivity": 4.88, "refractive_index_at_589_nm": 2.36, "refractive_index_at_589_nm_by_polarisation": {"at 24° from c": 2.24, "along b": 2.33, "at 57° from a": 2.54}, "birefringence_at_long_wavelengths": 0.119, "birefringence_at_589_nm": 0.309, "abbe_number": null, "onset_of_direct_absorption_at_1_per_μm_eV": 1.86, "onset_above_band_gap_eV": 0.08, "onset_of_direct_absorption_at_10_per_μm_eV": 3.93, "direct_absorption_at_589_nm_per_μm": 6.3, "efficiency_of_an_ideal_solar_cell_0.5_μm_thick_by_direct_absorption_percent": 15.8}, "structure": {"cell": {"a": 5.317, "b": 5.624, "c": 9.186, "beta": 122.91}, "sites": [["Li", "2a", 0, 0, 0], ["Y", "4e", 0.2202, 0.0744, 0.7417], ["Mo", "2d", 0.5, 0, 0.5], ["O", "4e", 0.1366, 0.1854, 0.442], ["O", "4e", 0.264, 0.7145, 0.4325], ["O", "4e", 0.3806, 0.0493, 0.2553]], "relaxed_in": "r²SCAN+U (U = 2.7 eV on Mo)", "starting_structure": "a guess, made by putting other elements into another crystal's structure, and relaxing or resizing it with learned potentials"}, "ground_state": {"method": "r²SCAN+U", "program": "dft", "energy_above_hull_meV_per_atom": 35, "magnetic_order": "antiferromagnetic", "kind_of_order_is_decided_in_this_method": false}, "notes_on_the_results": {"notes": ["Every transition is moved up by 0.38 eV, which makes the least direct gap 1.85 eV, as in HSE06. The band gap in HSE06 is 1.78 eV, and without phonons nothing is absorbed between the two.", "The transition across r²SCAN+U's least direct gap is forbidden or nearly so: its Kane energy 2|p|²/m is under 0.01 eV. The first transition at that point whose mean Kane energy is 1 eV or more lies 2.56 eV higher.", "Some polarisation reaches 1 per μm at 1.85 eV, and each has done so by 2.62 eV. But they don't all reach it at once until 3.29 eV.", "Up to 9 eV, the mean ε₂, smoothed by 0.1 eV, has peaks of 0.85 at 2.1 eV and 4.4 at 4.7 eV.", "Light of 589 nm lies above the direct gap, so the index there is the real part of a complex one, which we haven't tested and which can change fast with the wavelength. The mean index doesn't rise from 656 nm to 486, where it is 2.41 and 2.28, so it has no Abbe number.", "Sunlight (AM1.5G) offers 20.2 mA/cm² above the band gap of 1.78 eV, of which a film 500 nm thick on a mirror, with no reflection at its front, absorbs 11.7 by direct transitions. With only the radiative loss of a perfect absorber with that gap, a film's efficiency would be 15.8%.", "HSE06 can hold up moments and open a false gap in a compound of a 4d or 5d metal that is really a metal, as many ruthenates and molybdates are.", "The remaining notes are on the crystal's structure and ground state.", "The magnetic order is undecided, since the lowest states are too close to rank with confidence.", "The gap depends on the order: in r²SCAN+U and on the same k-points, another state, with a net moment of 1.0 μB per formula unit, has a gap that is 0.25 eV narrower."]}, "run_times": {"this_property": ["HSE06 single point with band energies (40 atoms, 16 k-points, bands at 3 k-points, spin-polarised): 1.8 min on 16 vCPUs (Intel Xeon).", "HSE06 single point with band energies (40 atoms, 16 k-points, bands at 3 k-points, spin-polarised): 79 s on 32 vCPUs (Intel Xeon).", "PBEsol+U single point, 2 runs (40 atoms, 9 k-points, spin-polarised): 16 to 20 s each on 4 vCPUs (Intel Xeon).", "PBEsol+U search for the lowest filling of the orbitals (40 atoms, 9 k-points, spin-polarised, light settings): 2.6 min on 4 vCPUs (Intel Xeon).", "r²SCAN+U single point with independent-particle optics (40 atoms, 96 k-points, 316 bands, k·p interpolation between the k-points, spin-polarised): 3.5 min on 16 vCPUs (Intel Xeon).", "r²SCAN+U single point with independent-particle optics (40 atoms, 96 k-points, 1 k-point for the optics, 110 empty bands, spin-polarised): 90 s on 16 vCPUs (AMD EPYC).", "Together these used 2.7 vCPU-hours."]}}